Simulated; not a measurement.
{"formula": "Mg2Sn2AsP3", "space_group": "C2", "property": "infrared spectrum", "method": {"name": "r²SCAN+rVV10, from the harmonic vibrations at Γ and the Born charges, with the response to a field in r²SCAN", "program": "dft", "known_error": "In our tests of r²SCAN on 200 measured infrared and Raman lines of 41 crystals, half of the frequencies were within 1.6% and nine in ten within 7%, soft ones worst, but no intensity was compared with a measurement."}, "notes": ["By symmetry, the optical modes are 10A + 11B, seen in both Raman and infrared spectra.", "Only a few kinds of bond are examined in naming a mode's motion, so it may also stretch others.", "The lines are at their harmonic, transverse frequencies. Stability away from Γ wasn't calculated. Intensities are areas, averaged over directions and for a mole of the formula as it's written. A relative one has the largest as 100. Brackets give the direction of the field that is absorbed. Only the main shares of the kinetic energy are given.", "The values leave out spin–orbit coupling.", "The remaining notes are on the crystal's structure and ground state.", "The gap in r²SCAN+rVV10 is typically 20 to 30% too narrow, by our tests."], "values": {"infrared_active_lines": 21, "strongest_line_cm-1": 332, "its_intensity_km_per_mol": 581, "total_intensity_km_per_mol": 2903, "highest_polar_longitudinal_frequency_cm-1": 385, "lines": [{"frequency_cm-1": 81, "symmetry": "B (⊥ b)", "relative_intensity": 0, "raman_active": true, "kinetic_energy": "Sn 54%, As 19%"}, {"frequency_cm-1": 81, "symmetry": "A (∥ b)", "relative_intensity": 0, "raman_active": true, "kinetic_energy": "Sn 56%, P 16%, As 15%"}, {"frequency_cm-1": 105, "symmetry": "B (⊥ b)", "relative_intensity": 2, "raman_active": true, "kinetic_energy": "Sn 39%, As 36%, Mg 17%"}, {"frequency_cm-1": 111, "symmetry": "A (∥ b)", "relative_intensity": 0, "raman_active": true, "kinetic_energy": "Sn 64%, Mg 16%"}, {"frequency_cm-1": 120, "symmetry": "B (⊥ b)", "relative_intensity": 3, "raman_active": true, "kinetic_energy": "Mg 38%, P 36%, Sn 17%"}, {"frequency_cm-1": 128, "symmetry": "A (∥ b)", "relative_intensity": 2, "raman_active": true, "kinetic_energy": "P 42%, Mg 33%, Sn 25%"}, {"frequency_cm-1": 209, "symmetry": "A (∥ b)", "relative_intensity": 2, "raman_active": true, "kinetic_energy": "Sn 47%, As 43%"}, {"frequency_cm-1": 223, "symmetry": "B (⊥ b)", "relative_intensity": 15, "raman_active": true, "kinetic_energy": "As 69%, Sn 26%"}, {"frequency_cm-1": 235, "symmetry": "B (⊥ b)", "relative_intensity": 0, "raman_active": true, "kinetic_energy": "Mg 53%, Sn 31%"}, {"frequency_cm-1": 242, "symmetry": "B (⊥ b)", "relative_intensity": 2, "raman_active": true, "kinetic_energy": "P 50%, As 25%, Mg 22%"}, {"frequency_cm-1": 247, "symmetry": "A (∥ b)", "relative_intensity": 1, "raman_active": true, "kinetic_energy": "Mg 52%, Sn 25%, P 18%"}, {"frequency_cm-1": 263, "symmetry": "A (∥ b)", "relative_intensity": 8, "raman_active": true, "kinetic_energy": "Mg 53%, P 27%"}, {"frequency_cm-1": 312, "symmetry": "B (⊥ b)", "relative_intensity": 35, "raman_active": true, "kinetic_energy": "Mg 50%, P 43%", "motion": "stretches Mg–P"}, {"frequency_cm-1": 317, "symmetry": "A (∥ b)", "relative_intensity": 53, "raman_active": true, "kinetic_energy": "P 65%, Mg 26%"}, {"frequency_cm-1": 323, "symmetry": "B (⊥ b)", "relative_intensity": 30, "raman_active": true, "kinetic_energy": "P 93%", "motion": "stretches Sn–P"}, {"frequency_cm-1": 326, "symmetry": "A (∥ b)", "relative_intensity": 9, "raman_active": true, "kinetic_energy": "P 83%", "motion": "stretches Sn–P"}, {"frequency_cm-1": 332, "symmetry": "B (⊥ b)", "relative_intensity": 100, "raman_active": true, "kinetic_energy": "P 77%", "motion": "stretches Sn–P"}, {"frequency_cm-1": 342, "symmetry": "A (∥ b)", "relative_intensity": 76, "raman_active": true, "kinetic_energy": "Mg 50%, P 49%", "motion": "stretches Mg–P"}, {"frequency_cm-1": 345, "symmetry": "B (⊥ b)", "relative_intensity": 70, "raman_active": true, "kinetic_energy": "P 62%, Mg 32%", "motion": "stretches Mg–P and Sn–P"}, {"frequency_cm-1": 355, "symmetry": "B (⊥ b)", "relative_intensity": 70, "raman_active": true, "kinetic_energy": "P 55%, Mg 44%", "motion": "stretches Mg–P"}, {"frequency_cm-1": 362, "symmetry": "A (∥ b)", "relative_intensity": 23, "raman_active": true, "kinetic_energy": "P 64%, Mg 34%", "motion": "stretches Mg–P"}]}, "structure": {"cell": {"a": 12.981, "b": 5.911, "c": 5.949, "beta": 117.08}, "sites": [["Mg", "4c", 0.129, 0, 0.871], ["Sn", "4c", 0.1257, 0.4899, 0.3791], ["As", "2a", 0, 0.7481, 0], ["P", "2b", 0, 0.2456, 0.5], ["P", "4c", 0.2496, 0.2421, 0.2555]], "relaxed_in": "r²SCAN+rVV10", "starting_structure": "a calculated one from the Open Quantum Materials Database"}, "ground_state": {"method": "r²SCAN+rVV10", "program": "dft", "energy_above_hull_meV_per_atom": 2, "magnetic_order": "none"}, "notes_on_the_results": {"notes": ["The Born charges, as means over directions and each element's atoms, are 1.87 for Mg, 2.60 for Sn, −1.97 for As and −2.32 for P."]}, "run_times": {"this_property": ["r²SCAN+rVV10 finite-difference Γ-point phonons with their ground state (8 atoms, 75 k-points): 66 s on 16 vCPUs (AMD EPYC).", "r²SCAN DFPT permittivity and Born charges with their ground state (8 atoms, 75 k-points, 7×7×7 k-mesh for the density and further k-points of its own for the field's response): 63 s on 16 vCPUs (AMD EPYC).", "Together these used 34 vCPU-minutes."]}}